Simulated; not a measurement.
{"material": "amorphous SiO₂/largely crystalline HfO₂ with an oxide layer of 50% Hg and 50% Lu", "family": "dipole layers between amorphous silica and largely crystalline hafnia", "design": {"dopant": "Lu", "codopant": "Hg", "share": 50}, "added_cations_1e14_per_cm2": {"Hg": 3.63, "Lu": 3.63}, "method": "Learned potentials made this structure. NEP89 quenched the two films, and PET-MAD relaxed them, and then, with every mass set to 25 u, melted the middle of the stack at 5000 K, held it at 3200 K for 4.5 ps, cooled it to 1400 K in 9 ps and then to 100 K, and relaxed it. r²SCAN at 500 eV (PAW, Γ point, dipole correction) then relaxed it for up to 12 steps, towards 0.12 eV/Å. Atoms tagged 0 stayed where the potentials put them, and those tagged 2 moved as one body. The undoped stacks' and crystalline oxides' values were calculated beforehand in the DFT code, with the same PAW files. A threshold shift is the vacuum step of a blank, which is the same stack with a layer of HfO₂, less this stack's.", "check_against_measurements": "This method missed its check: for six elements, differences between mean shifts were 0.32 V off, where 0.25 was allowed and predicting no change gives 0.44. That supports a large change's direction, and not its size. The other quantities are unchecked. No measured shift was compared for Hg. No measured shift was compared for Lu.", "limits": "There is no silicon channel, gate metal or fixed charge, and the layer was put at the interface by hand. The potentials have no explicit long-range electrostatics. PET-MAD's energies favour large dipoles more than r²SCAN's do, so it probably exaggerates differences between layers. The slab's free faces can set its gap. The melt's height is fixed by an assumed volume for each oxide, which the added thickness mostly repeats.", "note": "This is one small glass. Its step scatters from glass to glass by 0.6 to 1.2 V, depending on the layer, so only the mean of many is a prediction. A state's shares are as the DFT code divides it among the atoms, and another division would give other shares.", "zero_of_the_shifts": "The blank only adds HfO₂ to HfO₂, which should shift nothing, yet its vacuum step lies 0.26 ± 0.05 V from that of the stack with no layer, for an unknown cause. So the zero of these shifts is unsure by about that much, and those from the blank were mostly more negative than the measured ones.", "r2SCAN": {"vacuum_step_hafnia_less_silica_eV": -0.412, "slab_gap_eV": 3.105, "highest_filled_state_shares": {"Si": 0.0, "O": 0.9, "Hf": 0.03, "Hg": 0.03, "Lu": 0.04}, "lowest_empty_state_shares": {"Si": 0.0, "O": 0.52, "Hf": 0.05, "Hg": 0.41, "Lu": 0.02}, "threshold_shift_V": -1.131, "largest_force_left_eV_per_angstrom": 1.116, "dopants": {"Hg": {"effective_coordination_number": 4.58, "oxygen_bond_angstrom": 2.441, "share_of_its_oxygens_on_Si": 0.59, "share_of_its_oxygens_on_Hf": 0.47}, "Lu": {"effective_coordination_number": 5.12, "oxygen_bond_angstrom": 2.188, "share_of_its_oxygens_on_Si": 0.35, "share_of_its_oxygens_on_Hf": 0.7}}, "Si_O_Si_bridges": 44, "oxygens_on_one_Si": 8, "O_O_bonds": 1}, "structure_from_the_learned_potentials": {"cell_angstrom": [10.5, 10.5, 29.0], "elements": "Si O Si Si Si O O O O Si O O Si O O O O O Si O O Si O O Si Si O Si O Si O O O O Si O O Si O Si O O O Si Si O Si Si Si O Si O O O Si O O O O O O O O Si O O O O O Si O O Hf O Hf O O O O O O Hf O O O Hf Hf O Hf O O Hf Hf Hf O O Hf O Hf O O Hf Hf Hf O Hf O O O Hf O O Hf Hf Hf O O O O O O Hf O O Hf O O O O O O O O O O Hf O O Hf Hf O O O O O Hg Hg O Lu O Lu O Lu O O O O O Hg Lu Hg O", "tags": "000010011100010000011100110110011101101110000110110000111001101111001000221212122212212122222111211121122122221122122121122111222221111112111111111111111111111111", "positions_angstrom": [[8.664, 9.329, 6.356], [10.185, 8.838, 6.295], [7.684, 6.596, 6.209], [7.259, 2.282, 8.635], [8.894, 8.583, 11.305], [2.057, 10.131, 6.277], [5.978, 1.662, 7.842], [3.427, 5.783, 12.366], [5.384, 7.503, 11.902], [2.84, 2.409, 9.174], [9.453, 3.037, 5.363], [3.985, 9.291, 7.753], [4.941, 5.082, 6.383], [10.074, 10.499, 9.158], [10.035, 4.465, 7.612], [1.264, 8.725, 8.341], [8.048, 9.364, 7.876], [1.68, 3.224, 8.409], [7.469, 8.053, 8.676], [3.707, 9.22, 12.88], [3.717, 7.291, 9.881], [3.246, 8.677, 14.411], [6.226, 5.941, 5.866], [8.746, 0.332, 5.746], [5.302, 4.362, 9.279], [4.367, 6.466, 11.19], [8.416, 2.32, 7.52], [9.254, 0.791, 10.309], [4.222, 3.183, 9.339], [5.539, 1.998, 6.296], [4.389, 0.881, 6.025], [4.698, 4.715, 14.72], [10.361, 8.27, 10.655], [7.903, 1.532, 9.891], [3.386, 0.126, 7.067], [2.405, 2.133, 10.694], [0.526, 5.234, 9.939], [2.026, 5.938, 6.23], [8.77, 10.2, 11.378], [5.045, 9.108, 11.961], [6.788, 3.73, 9.169], [6.88, 1.986, 5.373], [7.811, 8.13, 5.608], [4.512, 8.522, 9.054], [0.859, 4.606, 8.526], [10.354, 1.682, 11.12], [1.443, 1.07, 11.423], [1.22, 8.806, 6.72], [3.544, 5.654, 14.039], [5.252, 5.248, 10.603], [9.922, 4.499, 5.983], [8.8, 5.603, 5.587], [1.813, 5.718, 7.831], [5.887, 7.891, 8.535], [7.625, 9.478, 13.625], [0.094, 3.877, 13.521], [6.329, 9.867, 12.634], [4.932, 5.23, 7.986], [3.539, 5.602, 5.764], [1.648, 10.148, 10.641], [1.506, 1.08, 12.978], [0.9, 5.006, 5.466], [4.817, 9.539, 10.362], [0.633, 9.341, 9.68], [7.852, 7.991, 10.225], [3.925, 7.168, 14.547], [4.967, 3.49, 6.072], [1.839, 7.519, 5.977], [10.109, 9.788, 17.154], [8.409, 1.913, 5.949], [7.998, 6.759, 7.824], [3.024, 1.074, 8.31], [6.216, 5.329, 22.112], [7.328, 3.579, 21.821], [6.917, 0.022, 19.251], [10.049, 0.077, 21.624], [2.131, 7.301, 17.246], [7.659, 1.83, 23.635], [5.06, 0.022, 18.241], [4.85, 1.826, 23.587], [10.048, 3.572, 21.619], [3.552, 0.076, 23.21], [1.145, 4.22, 17.418], [2.08, 0.076, 21.818], [7.33, 0.081, 21.822], [8.986, 1.103, 16.404], [0.965, 1.826, 22.1], [3.94, 9.596, 15.498], [0.966, 8.826, 22.103], [2.408, 8.827, 23.633], [2.407, 1.829, 23.626], [8.804, 3.576, 23.208], [0.966, 5.325, 22.102], [9.188, 7.667, 19.694], [3.428, 5.815, 19.159], [1.657, 8.584, 14.7], [6.217, 8.83, 22.11], [0.447, 0.999, 15.464], [5.095, 7.086, 19.348], [8.767, 9.59, 19.575], [4.8, 0.079, 21.627], [1.84, 7.105, 19.235], [7.312, 5.133, 18.156], [8.804, 0.079, 23.21], [7.661, 5.327, 23.637], [0.504, 8.128, 16.33], [10.102, 1.827, 23.58], [4.851, 5.328, 23.586], [2.078, 7.076, 21.819], [6.214, 1.83, 22.111], [9.631, 1.774, 18.174], [7.495, 10.488, 17.393], [3.553, 7.075, 23.211], [3.55, 3.576, 23.21], [3.551, 0.014, 19.512], [10.047, 7.075, 21.62], [4.85, 8.826, 23.583], [3.465, 8.389, 19.585], [2.407, 5.326, 23.632], [9.366, 2.887, 15.518], [0.784, 1.875, 20.021], [8.806, 7.077, 23.211], [7.66, 8.833, 23.637], [6.489, 3.303, 17.983], [0.225, 3.65, 19.071], [0.926, 5.373, 20.024], [4.799, 7.077, 21.627], [10.102, 5.324, 23.576], [4.799, 3.577, 21.628], [2.079, 3.578, 21.815], [10.102, 8.822, 23.579], [2.212, 5.244, 14.867], [7.202, 4.979, 16.113], [1.977, 0.005, 18.385], [4.178, 3.684, 17.478], [4.918, 3.306, 19.371], [9.011, 4.556, 18.831], [7.328, 7.08, 21.827], [5.67, 3.323, 16.036], [0.11, 0.153, 19.054], [6.281, 1.791, 20.03], [5.973, 5.186, 19.905], [10.384, 7.224, 18.269], [5.288, 6.511, 17.467], [9.936, 6.691, 15.601], [6.986, 6.901, 15.486], [7.171, 3.065, 12.875], [8.463, 8.248, 12.824], [0.13, 4.682, 15.537], [6.094, 8.859, 20.04], [10.108, 1.8, 13.71], [6.89, 8.876, 14.958], [5.677, 0.065, 16.149], [7.519, 7.029, 18.869], [6.954, 1.818, 15.726], [0.746, 8.753, 20.06], [8.569, 0.188, 14.138], [3.548, 1.977, 19.746], [2.438, 1.277, 15.676], [3.334, 5.517, 16.928], [0.409, 4.596, 11.765], [4.414, 1.776, 15.621]]}, "structure_after_r2SCAN": {"cell_angstrom": [10.5, 10.5, 29.0], "elements": "Si O Si Si Si O O O O Si O O Si O O O O O Si O O Si O O Si Si O Si O Si O O O O Si O O Si O Si O O O Si Si O Si Si Si O Si O O O Si O O O O O O O O Si O O O O O Si O O Hf O Hf O O O O O O Hf O O O Hf Hf O Hf O O Hf Hf Hf O O Hf O Hf O O Hf Hf Hf O Hf O O O Hf O O Hf Hf Hf O O O O O O Hf O O Hf O O O O O O O O O O Hf O O Hf Hf O O O O O Hg Hg O Lu O Lu O Lu O O O O O Hg Lu Hg O", "tags": "000010011100010000011100110110011101101110000110110000111001101111001000221212122212212122222111211121122122221122122121122111222221111112111111111111111111111111", "positions_angstrom": [[8.664, 9.329, 6.356], [10.185, 8.838, 6.295], [7.684, 6.596, 6.209], [7.259, 2.282, 8.635], [8.906, 8.613, 11.31], [2.057, 10.131, 6.277], [5.978, 1.662, 7.842], [3.249, 5.754, 12.135], [5.227, 7.525, 11.897], [2.836, 2.404, 9.19], [9.453, 3.037, 5.363], [3.985, 9.291, 7.753], [4.941, 5.082, 6.383], [10.034, 10.435, 9.12], [10.035, 4.465, 7.612], [1.264, 8.725, 8.341], [8.048, 9.364, 7.876], [1.68, 3.224, 8.409], [7.469, 8.053, 8.676], [3.565, 9.309, 12.826], [3.678, 7.286, 9.793], [2.884, 8.701, 14.255], [6.226, 5.941, 5.866], [8.746, 0.332, 5.746], [5.304, 4.362, 9.276], [4.292, 6.468, 11.095], [8.416, 2.32, 7.52], [9.246, 0.777, 10.239], [4.217, 3.189, 9.355], [5.539, 1.998, 6.296], [4.389, 0.881, 6.025], [4.453, 4.77, 14.51], [10.367, 8.264, 10.682], [7.855, 1.451, 9.866], [3.386, 0.126, 7.067], [2.43, 2.131, 10.737], [0.571, 5.261, 9.948], [2.026, 5.938, 6.23], [8.891, 10.252, 11.441], [4.894, 9.133, 11.915], [6.798, 3.727, 9.179], [6.88, 1.986, 5.373], [7.811, 8.13, 5.608], [4.512, 8.522, 9.054], [0.859, 4.606, 8.526], [10.338, 1.754, 10.954], [1.393, 1.098, 11.398], [1.22, 8.806, 6.72], [3.266, 5.632, 13.781], [5.275, 5.293, 10.575], [9.922, 4.499, 5.983], [8.8, 5.603, 5.587], [1.813, 5.718, 7.831], [5.887, 7.891, 8.535], [7.39, 9.386, 13.514], [-0.538, 3.768, 13.363], [6.229, 9.915, 12.464], [4.932, 5.23, 7.986], [3.539, 5.602, 5.764], [1.612, 10.188, 10.61], [1.223, 1.043, 12.966], [0.9, 5.006, 5.466], [4.718, 9.558, 10.33], [0.624, 9.322, 9.675], [7.853, 8.076, 10.22], [3.503, 7.15, 14.368], [4.967, 3.49, 6.072], [1.839, 7.519, 5.977], [9.846, 9.81, 16.772], [8.409, 1.913, 5.949], [7.998, 6.759, 7.824], [3.024, 1.074, 8.31], [5.988, 5.493, 21.766], [7.1, 3.743, 21.476], [6.776, 0.194, 18.914], [9.821, 0.241, 21.278], [1.86, 7.336, 16.842], [7.431, 1.994, 23.29], [4.796, 0.341, 17.988], [4.622, 1.99, 23.242], [9.82, 3.736, 21.274], [3.324, 0.24, 22.865], [0.826, 4.048, 17.139], [1.852, 0.24, 21.473], [7.102, 0.245, 21.476], [8.412, 0.76, 16.292], [0.736, 1.99, 21.755], [3.453, 9.506, 15.49], [0.738, 8.99, 21.758], [2.18, 8.991, 23.288], [2.179, 1.993, 23.281], [8.576, 3.74, 22.863], [0.738, 5.489, 21.756], [8.936, 7.667, 19.386], [3.223, 6.014, 18.794], [1.263, 8.617, 14.309], [5.989, 8.994, 21.764], [-0.072, 1.593, 15.515], [4.919, 7.268, 19.04], [8.507, 9.548, 19.348], [4.572, 0.243, 21.282], [1.657, 7.298, 18.87], [7.028, 5.232, 17.822], [8.575, 0.243, 22.865], [7.433, 5.491, 23.292], [0.192, 8.114, 15.994], [9.874, 1.991, 23.234], [4.622, 5.492, 23.241], [1.85, 7.24, 21.474], [5.986, 1.994, 21.765], [8.599, 1.325, 18.194], [7.041, 10.021, 17.02], [3.325, 7.239, 22.866], [3.322, 3.74, 22.865], [3.296, 0.207, 19.24], [9.819, 7.239, 21.274], [4.622, 8.99, 23.238], [3.265, 8.578, 19.156], [2.179, 5.49, 23.287], [9.359, 2.577, 15.487], [0.368, 2.008, 19.627], [8.578, 7.241, 22.866], [7.432, 8.997, 23.292], [6.18, 3.409, 17.682], [0.003, 3.9, 18.94], [0.706, 5.577, 19.676], [4.571, 7.241, 21.281], [9.874, 5.488, 23.231], [4.571, 3.741, 21.282], [1.851, 3.742, 21.47], [9.874, 8.986, 23.234], [1.905, 5.14, 14.507], [7.027, 4.902, 15.77], [1.669, 0.298, 18.067], [3.856, 3.773, 17.181], [4.636, 3.426, 19.105], [8.755, 4.608, 18.427], [7.1, 7.244, 21.481], [5.383, 3.299, 15.796], [-0.242, 0.213, 18.903], [5.999, 1.946, 19.709], [5.718, 5.313, 19.565], [10.161, 7.331, 17.946], [5.169, 6.59, 17.143], [9.66, 6.631, 15.296], [6.731, 6.753, 15.03], [6.836, 2.964, 12.654], [8.349, 8.23, 12.773], [-0.048, 4.708, 15.285], [5.876, 9.047, 19.687], [9.762, 1.642, 13.416], [6.502, 8.747, 14.697], [5.211, 0.003, 15.904], [7.27, 7.091, 18.557], [6.664, 1.731, 15.558], [0.551, 8.923, 19.7], [8.367, 0.046, 14.088], [3.21, 2.158, 19.511], [2.14, 1.714, 16.329], [3.277, 5.722, 16.594], [0.075, 4.479, 11.654], [4.084, 1.808, 15.39]]}, "run_times": ["melt and quench of 2 cells with the learned potential PET-MAD, 64 runs (162 atoms): 2,402 to 5,779 s each on 4 vCPUs (AMD EPYC, Intel Xeon).", "r²SCAN relaxation, 122 runs (162 atoms): 155 to 1,559 s each on 16 vCPUs (AMD EPYC, Intel Xeon).", "HSE06 single point, 3 runs (162 atoms): 502 to 911 s each on 16 vCPUs (AMD EPYC, Intel Xeon)."]}